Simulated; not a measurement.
{"formula": "BaMgZn", "space_group": "C2/m", "property": "Bader charges", "method": {"name": "r²SCAN, with Bader's analysis of the density", "program": "our DFT code", "known_error": "In our tests on over 100 crystals, our DFT code's and VASP's mean charges of an element differed by 0.01 e in the median, and by about 0.3 e at most, in perchlorates, where our DFT code's match a calculation with all the electrons."}, "notes": ["A Bader charge is not an oxidation state: in a salt it's usually smaller, and in an alloy it also counts how the atoms share the space.", "Our own script averages the atoms' charges, and gives any maximum of the density on a bond between two like atoms of a non-metal or metalloid to those atoms.", "Electrons between the atoms, as in an electride, count as an atom's unless the density has a maximum there."], "values": {"mean_charges_e": {"Ba": 1.04, "Mg": 0.31, "Zn": -1.35}, "mean_basin_volumes_Å3": {"Ba": 34.6, "Mg": 26.4, "Zn": 35.3}}, "structure": {"cell": {"a": 14.423, "b": 4.555, "c": 6.136, "beta": 107.23}, "sites": [["Ba", "4i", 0.1157, 0, 0.3251], ["Mg", "4i", 0.4038, 0, 0.2012], ["Zn", "4i", 0.2204, 0, 0.9028]], "relaxed_in": "r²SCAN", "starting_structure": "a calculated one from the Alexandria database"}, "ground_state": {"method": "r²SCAN", "program": "our DFT code", "energy_above_hull_meV_per_atom": 30, "magnetic_order": "none"}, "run_times": {"this_property": ["Our DFT code, r²SCAN single point with Bader charges (6 atoms, 450 k-points): 27 s on 4 vCPUs (AMD EPYC)."]}}